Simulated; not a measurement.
{"formula": "Rb2TlPaF8", "space_group": "I-4m2", "property": "orbital make-up of the electronic states", "method": {"name": "r²SCAN, with Löwdin's projections of the states", "program": "our DFT code", "known_error": "In our tests on 61 crystals, our DFT code and VASP agreed within 0.05 eV on a centre and 1 point on a share nine times in ten, but another choice of orbitals often changes a share by 10 to 60% of itself, and typically moves a centre by 0.1 eV, or by 0.3 for an early metal's d and 0.7 for a metal's p."}, "notes": ["Our DFT code projects the states on free atoms' orbitals, made orthogonal by Löwdin's method, and our own script averages over energy, so counts and shares are approximate.", "A shell's centre is the mean energy of the middle 80% of its filled states, over all its element's atoms, and its marks are the means around their 10% and 90% points. Its count includes its share of the bonds, so a formally empty shell has one too.", "What a shell has below the lowest energy that is counted, as in the 2s bands of N, O and F, is left out, so its count can be short.", "Energies are from the valence-band top, and states are counted down to −12 eV, or −17 for Rb 4p and Tl 6s. A shell may have gaps between its marks, so its centre is a mean and needn't be a level. Weight in a distant band can pull a mark far out, and the centre too.", "In reality the 5f states of Pa are much changed by spin–orbit coupling and by correlation, which are left out, so their figures are only a rough guide.", "The shares of the highest filled and the lowest empty state are means over any states that are degenerate with them. Those within 0.3 eV can differ, since a flatter band nearby can outweigh that state.", "The rest of the states lies in shells that aren't named, such as most elements' outer s, or in no orbital, as between the atoms. Most metals' empty p shells aren't projected on, so their neighbours' counts and shares take in part of that weight.", "The d shell of Pa is wide enough to take in part of the neighbours' states, so its weight in the filled states can be too high.", "These states are calculated without spin–orbit coupling, which would split Rb 4p and Tl 6p.", "The remaining notes are on the crystal's structure and ground state.", "Few compounds of Pa have been made, so a missing competing phase is likelier than usual.", "Where empty 5f levels set the gap, that in r²SCAN can be far narrower than a hybrid functional's, and we haven't tested it against measurement.", "With spin–orbit coupling a gap in r²SCAN is usually too narrow, so it needn't be nearer the real one than the gap without."], "values": {"filled_shells": {"Rb 4p": {"electrons_per_atom": 6.0, "centre_eV": -7.73, "lower_mark_eV": -7.9, "upper_mark_eV": -7.4}, "Tl 6s": {"electrons_per_atom": 1.9, "centre_eV": -1.43, "lower_mark_eV": -4.1, "upper_mark_eV": -0.1}, "Tl 6p": {"electrons_per_atom": 0.4, "centre_eV": -2.88, "lower_mark_eV": -5.0, "upper_mark_eV": -2.0}, "Pa 6d": {"electrons_per_atom": 1.3, "centre_eV": -3.68, "lower_mark_eV": -4.0, "upper_mark_eV": -3.3}, "Pa 5f": {"electrons_per_atom": 1.3, "centre_eV": -2.61, "lower_mark_eV": -3.2, "upper_mark_eV": -1.5}, "F 2p": {"electrons_per_atom": 5.5, "centre_eV": -2.43, "lower_mark_eV": -3.8, "upper_mark_eV": -1.4}}, "shares_within_0.3_eV_of_the_valence_band_top_percent": {"Tl 6s": 57, "F 2p": 36, "Pa 5f": 4, "Pa 6d": 1, "the rest": 3}, "shares_within_0.3_eV_of_the_conduction_band_bottom_percent": {"Pa 5f": 90, "F 2p": 8, "the rest": 2}, "shares_of_the_highest_filled_state_percent": {"Tl 6s": 55, "F 2p": 40, "Pa 5f": 3, "Pa 6d": 1, "the rest": 1}, "shares_of_the_lowest_empty_state_percent": {"Pa 5f": 91, "F 2p": 6, "Tl 6p": 2, "the rest": 1}}, "structure": {"cell": {"a": 6.173, "c": 12.199}, "sites": [["Rb", "2a", 0, 0, 0], ["Rb", "2c", 0, 0.5, 0.25], ["Tl", "2b", 0, 0, 0.5], ["Pa", "2d", 0, 0.5, 0.75], ["F", "16j", 0.2073, 0.2927, 0.855]], "relaxed_in": "r²SCAN", "starting_structure": "a calculated one from the Alexandria database"}, "ground_state": {"method": "r²SCAN", "program": "our DFT code", "energy_above_hull_meV_per_atom": 5, "magnetic_order": "none"}, "notes_on_the_results": {"notes": ["The highest energy at which Rb 4p holds most of the states is −7.61 eV, and the next band begins 3.25 eV above that."]}, "run_times": {"this_property": ["Our DFT code, r²SCAN single point with density of states (12 atoms, 5×5×5 k-mesh, 10×10×10 k-mesh for the density of states): 29 s on 16 vCPUs (Intel Xeon)."]}}